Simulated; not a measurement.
{"property": "core-level binding energies and their shifts (XPS)", "surface": "bare Ir(111)", "species": "C6H6 (benzene), adsorbed whole. 6 of its C are each bonded to 1 Ir of the surface.", "series": ["Core levels after adsorption of substituted benzenes on bare Ir(111), changing the substituent", "Core levels after adsorption of aromatic rings on bare Ir(111), changing the ring", "Core levels after adsorption of C6H6 on the close-packed faces of bare metals, changing the metal"], "slab": "The slab was cut from the bulk crystal, with 4 atomic layers. The lowest 2 are held at the bulk's places. Here its cell has 64 Ir, 6 C and 6 H in all, on 1.02 nm², which makes 0.98 of the added species per nm².", "definition": "A binding energy is the energy that takes one electron out of that atom's core shell, with the other electrons relaxed and the nuclei held, as in the main line of an X-ray photoelectron spectrum (XPS). It counts from the Fermi level. For a shift from a gas, the clean face's work function is added. A shift is this line less the other, so that a positive one is a higher binding energy. Its initial-state part is the change in the depth of the shell's Kohn–Sham level without a hole, and its final-state part is the rest, which is negative where the hole is better screened. Satellites, multiplets and vibrations are left out.", "method": "Plane-wave PAW DFT in VASP 6.6.1, in r²SCAN, RPBE and PBEsol, all on that one structure, with a cutoff of 450 eV, real-space projectors, Gaussian smearing of 0.15 eV, a shifted 3×3 mesh, and the Coulomb kernel cut off across the vacuum. The PAW files are Ir, C and H. Each energy is the difference of two self-consistent total energies, with and without the hole (ΔSCF). The hole is spherical and has no spin, and the rest of the core is frozen. The runs have no spin. The electron goes to the Fermi level. Our own classical correction, for a charge and its mirror image with the calculated dipole, takes out the repulsion of the hole's periodic images. Charges are Bader's, from critic2, and count the hole's own. They're only a rough guide to a shift, since a hole makes its atom's basin swell, and the border between two atoms of one element moves easily. So a species' gain of Bader electrons overstates what the hole draws from the slab, most of all where its atom is bonded to the surface. A bond here is a distance within about 0.4 Å of the sum of two covalent radii.", "scale": "The calculation gives only differences, so each functional is made to match one measured line of each element, which no shift depends on: C 1s at 290.84 eV in CH4 gas (as given by Wang and Chong, 2025); Ir 4f7/2 at 60.8 eV from the Fermi level in iridium (as given by the X-Ray Data Booklet).", "known_errors": "Our lab check was on faces of metals, clean and with atoms or small molecules. r²SCAN missed 19 measured shifts of the substrate's own top atoms by 0.07 eV on average, or 20% of their mean size (RPBE by 0.06 eV and PBEsol by 0.06 eV), and by 0.1 at most, and had the right sign in 15 of the 15 of 0.2 eV or more. It missed 34 binding energies by 0.20 eV on average, or 0.05% (RPBE by 0.26 eV and PBEsol by 0.27 eV), and by 0.7 at most. In a change of those from one species or surface to another it missed by 0.29 eV, or 23% of the changes' mean size. That met our own marks. It had no case like this one, with such a species on this sort of substrate, so these values' errors may be larger. On the molecules by which we chose the PAW files, r²SCAN's shifts differed on average from those of all-electron PySCF, whose whole core relaxes, by 0.05 eV for C (1%; 10 molecules; 0.03 eV in the final-state part alone). No all-electron calculation has tested the frozen core of Ir. In tests on Al, Cu or Ru, a line moved by 0.02 eV on average and 0.07 at most with the holes twice as far apart, at the same coverage (6 holes, in PBEsol); by 0.01 eV on average and 0.02 at most with a finer k-mesh (6 holes, in PBEsol); by 0.04 eV on average and 0.14 at most with a cutoff of 600 eV and exact projectors (6 holes, in r²SCAN). At the top of a tall species the holes' distance moved one by 0.11 eV. No thicker slab of a metal was tested. No shift of a surface species from a free molecule was checked against measurements, and such a one also has the error of the face's vacuum level. The lines are for this coverage, and include the field of the species in the other cells. In three PBEsol tests outside metals, a quarter of the coverage moved a line by 0.14 to 0.37 eV, or 14 to 27% of the species' change to the vacuum level. A line also depends on its structure: bonds 0.02 Å shorter moved one molecule's Hf 4f by 0.22 eV.", "substrate": {"about": "Its own lines are of a hole in a supercell of 64 atoms of the bulk crystal, at the slab's calculated lattice. The scales' crystals have lattices of their own, so even a pure metal's line can differ a little from the one that sets its scale.", "binding_energy_eV": {"Ir 4f7/2": {"r²SCAN": 60.81, "RPBE": 60.81, "PBEsol": 60.81}}, "clean_face's_work_function_eV": {"r²SCAN": 5.56, "RPBE": 5.35, "PBEsol": 5.64}, "work_function_with_the_species_in_r²SCAN_eV": 4.37}, "lines": [{"line": "C 1s", "atom": "C1", "which_is": "C in C6H6, bonded to H and 2 C, and to Ir of the surface", "atoms_like_it_with_itself": 6, "bond_lengths_ang": {"H": [1.09], "C": [1.43, 1.47], "surface Ir": [2.19]}, "height_over_the_clean_face's_outermost_heavy_atom_ang": 2.2, "binding_energy_eV": {"r²SCAN": 284.25, "RPBE": 284.27, "PBEsol": 284.36}, "shifts": [{"from": "free C6H6's C bonded to H and 2 C", "eV": {"r²SCAN": -0.51, "RPBE": -0.6, "PBEsol": -0.41}, "initial-state_part_in_r²SCAN_eV": 2.34, "final-state_part_in_r²SCAN_eV": -2.85}], "in_r²SCAN": {"bader_charge_without_and_with_the_hole_e": [-0.09, -1.17], "species'_gain_of_bader_electrons_with_the_hole": 0.86, "range_of_the_like_atoms'_initial-state_shifts_from_this_one_eV": [-0.27, 0.02], "correction_for_the_hole's_images_already_included_eV": -0.01}}, {"line": "Ir 4f7/2", "atom": "Ir2", "which_is": "surface Ir bonded to 9 Ir, and to 2 C of the species", "atoms_like_it_with_itself": 2, "bond_lengths_ang": {"Ir": "2.66 to 2.90", "species C": [2.19, 2.19]}, "height_over_the_clean_face's_outermost_heavy_atom_ang": 0.1, "binding_energy_eV": {"r²SCAN": 60.63, "RPBE": 60.64, "PBEsol": 60.63}, "shifts": [{"from": "the substrate's own line", "eV": {"r²SCAN": -0.18, "RPBE": -0.17, "PBEsol": -0.17}, "initial-state_part_in_r²SCAN_eV": -0.36, "final-state_part_in_r²SCAN_eV": 0.18}], "in_r²SCAN": {"bader_charge_without_and_with_the_hole_e": [0.05, -0.11], "correction_for_the_hole's_images_already_included_eV": 0.0}}, {"line": "Ir 4f7/2", "atom": "Ir3", "which_is": "surface Ir bonded to 9 Ir, and to C of the species", "atoms_like_it_with_itself": 2, "bond_lengths_ang": {"Ir": "2.71 to 2.76", "species C": [2.19]}, "height_over_the_clean_face's_outermost_heavy_atom_ang": 0.1, "binding_energy_eV": {"r²SCAN": 60.41, "RPBE": 60.42, "PBEsol": 60.42}, "shifts": [{"from": "the substrate's own line", "eV": {"r²SCAN": -0.4, "RPBE": -0.39, "PBEsol": -0.38}, "initial-state_part_in_r²SCAN_eV": -0.5, "final-state_part_in_r²SCAN_eV": 0.1}], "in_r²SCAN": {"bader_charge_without_and_with_the_hole_e": [0.04, -0.13], "correction_for_the_hole's_images_already_included_eV": 0.0}}], "agreement_of_the_functionals": {"shifts_whose_sign_they_agree_on": 3, "shifts_whose_sign_they_disagree_on": 0, "their_mean_span": "0.07 eV, or 21% of the shifts' mean size"}, "clean_face's_top_atoms'_binding_energies_in_r²SCAN_eV": ["Ir bonded to 9 Ir, 0.0 Å deep: 60.34", "Ir bonded to 12 Ir, 2.2 Å deep: 60.96"], "structure": {"about": "In Å, with z along the outward normal. The atoms with lines are numbered, and the rest of the species and the slab's nearest atoms follow.", "cell_ang": [[10.844, 0.0, 0.0], [-5.422, 9.391, 0.0], [0.0, 0.0, 20.0]], "atoms": ["C1 0.00 0.00 0.00", "Ir2 0.22 0.71 -2.06", "Ir3 -1.23 -1.63 -2.08", "C -1.23 -0.81 -0.05", "C -2.46 0.00 0.00", "C -2.46 1.43 -0.01", "C -1.23 2.24 -0.05", "C 0.00 1.43 0.00", "H -1.23 -1.70 0.57", "H -3.36 -0.50 0.34", "H -3.37 1.93 0.34", "H -1.23 3.11 0.60", "H 0.90 1.93 0.33", "H 0.90 -0.50 0.34", "Ir -1.22 3.05 -2.06", "Ir -2.68 0.71 -2.06", "Ir 2.87 0.70 -2.19", "Ir 1.47 1.47 -4.34", "Ir 0.12 -3.98 -2.18", "Ir 1.52 3.08 -2.20", "Ir -2.58 -3.98 -2.18", "Ir 1.52 -1.68 -2.19", "Ir -2.57 -0.86 -4.33", "Ir 0.12 -0.86 -4.33", "Ir -1.22 -3.19 -4.34", "Ir -3.98 -1.68 -2.19", "Ir -1.23 1.47 -4.31", "Ir 1.44 -6.31 -2.20", "Ir 5.51 0.70 -2.20"]}, "run_times": ["the ground state of a slab in VASP, in PBEsol and then RPBE and then r²SCAN (76 atoms): 2,979 s on 16 vCPUs (AMD EPYC).", "a core hole of a slab in VASP, in PBEsol and then RPBE and then r²SCAN, 3 runs (76 atoms): 1,669 to 2,382 s each on 16 vCPUs (AMD EPYC, Intel Xeon)."]}